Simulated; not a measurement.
{"material": "I4₁/amd WB(001) on Pnma Nb₂C(100)", "family": "joints between two conductors", "design": {"substrate": "Nb2C", "film": "WB", "fit": 1}, "method": "One abrupt interface between two stoichiometric slabs in vacuum, at 0 K, with the film strained to the substrate. Each crystal was relaxed beforehand in r²SCAN+rVV10 in VASP. The learned potential PET-MAD ranked its faces and endings, and with D3 chose the arrangement, and but for a ferromagnet set the film's thinning and inner displacements and each slab's far face, which DFT holds as they are. r²SCAN+rVV10 in our DFT code (PAW, 480 eV, dipole correction) relaxed up to 6 Å on each side of the interface, and the same atoms of each slab alone, for up to three pairs of endings. The values are those of the pair with the highest work of separation less what its two cuts cost in the potential.", "check_against_measurements": {"summary": "The works were compared with published values for 30 pairs. The 6 pairs of solid elements, whose values rest on estimated surface energies, were 0.27 J/m² off (root mean square), but the 24 of a metal on a carbide, nitride or boride, mostly measured as liquid drops and then raised by 28% (the median by which the solid metals' calculated surface energies exceed their liquids' measured surface tensions), were 1.3 J/m² too high on average, and their differences hardly beat predicting none (1.15 against 1.26 J/m²). The work functions of 41 faces, nearly all of elements, were 0.31 eV off, and 0.11 eV too low on average. Works between other compounds, and the distance, are unchecked. About a fifth of the library was added after this comparison: most of its magnets, ordered alloys and semimetals, every crystal of over 24 atoms, and those with Pr, Nd or a noble gas.", "properties": {"work of separation": {"bar": "missed, with an error in a change of 1.18 J/m², against a bar of 0.45 and 1.44 for predicting no change", "least_change_taken_as_resolved": "1.45 J/m²"}, "contact potential": {"bar": "missed, with an error in a change of 0.41 eV, against a bar of 0.30 and 0.82 for predicting no change", "least_change_taken_as_resolved": "0.45 eV"}}}, "known_limit": "Where a line on other endings gives only their values, their warnings weren't printed. Such an ending may have a field, charge in its bands, next to no gap or rearranged atoms, as about half of those in a test of junctions did.", "warnings": ["Nothing tests whether the two crystals would react, or whether this interface could be grown. Other faces, endings or oxygen contents can give very different values."], "caution": "Some of these results are doubtful; see the notes after them.", "substrate": {"formula": "Nb2C", "space_group": "Pnma", "lattice_lengths_A": [10.951, 3.088, 4.964], "face": "(100)", "cells_in_the_ending": 1, "outer_planes_before_relaxing": "Nb, C at 0.9 Å, Nb at 1.7 Å, Nb at 2.7 Å", "bare_work_function_eV": 3.49}, "film": {"formula": "WB", "space_group": "I4_1/amd", "lattice_lengths_A": [3.123, 3.123, 16.836], "face": "(001)", "cells_in_the_ending": 1, "outer_planes_before_relaxing": "B, W at 0.7 Å, W at 2.5 Å", "bare_work_function_eV": 4.66}, "fit": "5 cells of WB(001) on 3 of Nb₂C(100), with [010] along [010], in 46.0 Å² and 114 atoms; the film is strained by −1.1% and −4.6% in the plane and +2.8% along its normal", "values": {"work_of_separation_J_per_m2": 4.42, "shortest_distance_across_A": 2.13, "contact_potential_eV": 1.17}, "standard_errors": {"work_of_separation_J_per_m2": 0.02, "contact_potential_eV": 0.05}, "definitions": {"work_of_separation_J_per_m2": "The energy to part the interface into two relaxed slabs, with the film still strained.", "shortest_distance_across_A": "The shortest distance between an atom of the substrate and one of the film.", "contact_potential_eV": "The film's work function less the substrate's, on the bare faces that join.", "standard_errors": "Rough allowances for tied endings, a field in a slab or charge in r²SCAN's bands. They aren't statistical, and leave out the method's own error."}, "search": ["the learned potential PET-MAD, with D3's dispersion, relaxed 32 placings of 2 pairs of endings, and has a work of separation of 4.39 J/m² for this one", "Nb₂C ends, before relaxing and in one cell of its face, in Nb, C at 0.9 Å, Nb at 1.7 Å, Nb at 2.7 Å", "WB ends, before relaxing and in one cell of its face, in B, W at 0.7 Å, W at 2.5 Å"], "other_endings": ["in the same DFT with Nb₂C ending in another arrangement of the same planes, which ranks 0.18 J/m² behind: contact potential +1.28 eV and work of separation 4.39 J/m²", "another pair of endings ties with the first, in this ranking or in the potential's alone, so its values could have come first"], "bonding": "shortest distance across 2.13 Å (W–C, the film's atom first); contacts within 1.17 times their covalent radii and 0.7 Å of both atoms' shortest: W–C 4.3 per nm² at 2.13–2.14 Å, B–Nb 10.9 per nm² at 2.24–2.66 Å, W–Nb 13.0 per nm² at 2.84–2.94 Å", "structure": {"cell_A": [[3.088, 0.0, 0.0], [0.0, 14.892, 0.0], [0.0, 0.0, 43.2]], "symbols": "Nb C Nb Nb C Nb Nb C Nb Nb C Nb Nb C Nb Nb C Nb Nb C Nb Nb C Nb Nb C Nb Nb C Nb Nb C Nb Nb C Nb Nb C Nb Nb C Nb Nb C Nb Nb C Nb Nb C Nb Nb C Nb B W W B B W W B B W W B B W W B B W W B B W W B B W W B B W W B B W W B B W W B B W W B B W W B B W W B B W W B B W W B", "substrate_atoms": 54, "positions_from_the_learned_potential_A": [[2.32, 3.66, 7.37], [0.78, 2.4, 7.94], [2.32, 1.13, 8.81], [0.77, 3.66, 9.9], [2.32, 4.94, 10.73], [0.77, 1.24, 11.56], [2.32, 3.74, 12.58], [0.77, 0.05, 13.43], [2.32, 1.32, 14.3], [0.77, 3.8, 15.32], [2.32, 2.53, 16.19], [0.77, 1.26, 17.04], [2.31, 3.74, 18.01], [0.77, 2.46, 18.83], [2.32, 1.2, 19.68], [0.77, 3.6, 20.68], [2.31, 4.83, 21.53], [0.77, 1.11, 22.44], [2.32, 8.63, 7.37], [0.78, 7.36, 7.94], [2.32, 6.09, 8.81], [0.77, 8.63, 9.9], [2.32, 9.91, 10.73], [0.77, 6.2, 11.56], [2.32, 8.7, 12.58], [0.77, 5.01, 13.43], [2.32, 6.28, 14.3], [0.77, 8.77, 15.32], [2.32, 7.5, 16.19], [0.77, 6.22, 17.04], [2.32, 8.68, 18.12], [0.77, 7.46, 18.99], [2.32, 6.18, 19.79], [0.78, 8.62, 21.04], [2.32, 9.9, 21.9], [0.77, 5.99, 22.47], [2.32, 13.59, 7.37], [0.78, 12.33, 7.94], [2.32, 11.05, 8.81], [0.77, 13.59, 9.9], [2.32, 14.87, 10.73], [0.77, 11.17, 11.56], [2.32, 13.67, 12.58], [0.77, 9.98, 13.43], [2.32, 11.25, 14.3], [0.77, 13.73, 15.32], [2.32, 12.46, 16.19], [0.77, 11.19, 17.04], [2.32, 13.63, 18.04], [0.77, 12.36, 18.9], [2.32, 11.08, 19.78], [0.77, 13.61, 20.74], [2.31, 14.86, 21.48], [0.78, 11.34, 22.38], [0.78, 7.98, 35.83], [2.32, 9.47, 35.33], [0.78, 7.98, 33.46], [2.32, 9.47, 32.78], [0.78, 9.47, 31.7], [2.32, 10.96, 30.99], [0.78, 9.46, 29.13], [2.32, 7.98, 28.35], [2.32, 9.45, 27.37], [0.78, 10.9, 26.62], [2.32, 9.38, 24.18], [0.78, 10.94, 24.48], [0.78, 5.0, 35.83], [2.32, 6.49, 35.33], [0.78, 5.0, 33.46], [2.32, 6.49, 32.78], [0.78, 6.49, 31.7], [2.32, 7.98, 30.99], [0.78, 6.52, 29.14], [2.32, 5.02, 28.48], [2.32, 6.5, 27.33], [0.78, 7.99, 26.54], [2.32, 6.25, 24.83], [0.77, 7.75, 24.18], [0.78, 2.02, 35.83], [2.32, 3.51, 35.33], [0.78, 2.02, 33.46], [2.32, 3.51, 32.78], [0.78, 3.51, 31.7], [2.32, 5.0, 30.99], [0.78, 3.52, 29.24], [2.32, 2.03, 28.5], [2.32, 3.52, 27.51], [0.78, 4.96, 26.76], [2.32, 3.52, 23.2], [0.77, 4.47, 24.51], [0.78, 13.94, 35.83], [2.32, 0.53, 35.33], [0.78, 13.94, 33.46], [2.32, 0.54, 32.78], [0.78, 0.54, 31.7], [2.32, 2.03, 30.99], [0.78, 0.51, 29.17], [2.32, 13.93, 28.38], [2.32, 0.57, 27.4], [0.78, 2.08, 26.77], [2.32, 0.78, 24.82], [0.77, 2.57, 24.54], [0.78, 10.96, 35.83], [2.32, 12.45, 35.33], [0.78, 10.96, 33.46], [2.32, 12.45, 32.78], [0.78, 12.45, 31.7], [2.32, 13.94, 30.99], [0.78, 12.44, 29.11], [2.32, 10.95, 28.38], [2.32, 12.44, 27.3], [0.78, 13.99, 26.62], [2.32, 12.54, 24.74], [0.77, 14.12, 24.22]], "relaxed_positions_A": [[2.32, 3.66, 7.37], [0.78, 2.4, 7.94], [2.32, 1.13, 8.81], [0.77, 3.66, 9.9], [2.32, 4.94, 10.73], [0.77, 1.24, 11.56], [2.32, 3.74, 12.58], [0.77, 0.05, 13.43], [2.32, 1.32, 14.3], [0.77, 3.8, 15.32], [2.32, 2.53, 16.19], [0.77, 1.26, 17.04], [2.32, 3.72, 18.02], [0.77, 2.44, 18.86], [2.32, 1.17, 19.72], [0.77, 3.59, 20.71], [2.32, 4.84, 21.59], [0.77, 1.14, 22.46], [2.32, 8.63, 7.37], [0.78, 7.36, 7.94], [2.32, 6.09, 8.81], [0.77, 8.63, 9.9], [2.32, 9.91, 10.73], [0.77, 6.2, 11.56], [2.32, 8.7, 12.58], [0.77, 5.01, 13.43], [2.32, 6.28, 14.3], [0.77, 8.77, 15.32], [2.32, 7.5, 16.19], [0.77, 6.22, 17.04], [2.32, 8.67, 18.1], [0.77, 7.43, 18.98], [2.32, 6.14, 19.81], [0.77, 8.63, 20.96], [2.32, 9.93, 21.86], [0.77, 6.04, 22.51], [2.32, 13.59, 7.37], [0.78, 12.33, 7.94], [2.32, 11.05, 8.81], [0.77, 13.59, 9.9], [2.32, 14.87, 10.73], [0.77, 11.17, 11.56], [2.32, 13.67, 12.58], [0.77, 9.98, 13.43], [2.32, 11.25, 14.3], [0.77, 13.73, 15.32], [2.32, 12.46, 16.19], [0.77, 11.19, 17.04], [2.32, 13.61, 18.05], [0.77, 12.34, 18.92], [2.32, 11.07, 19.81], [0.77, 13.62, 20.78], [2.32, 14.83, 21.55], [0.77, 11.38, 22.47], [0.77, 7.97, 35.9], [2.32, 9.46, 35.4], [0.77, 7.97, 33.53], [2.32, 9.46, 32.85], [0.77, 9.46, 31.77], [2.32, 10.95, 31.05], [0.77, 9.45, 29.23], [2.32, 7.98, 28.41], [2.32, 9.46, 27.42], [0.77, 10.95, 26.76], [2.32, 9.19, 23.87], [0.77, 10.7, 24.6], [0.77, 4.99, 35.9], [2.32, 6.48, 35.4], [0.77, 4.99, 33.53], [2.32, 6.48, 32.85], [0.77, 6.48, 31.77], [2.32, 7.97, 31.05], [0.77, 6.52, 29.22], [2.32, 5.0, 28.55], [2.32, 6.5, 27.4], [0.77, 7.98, 26.61], [2.32, 6.18, 24.89], [0.77, 7.67, 24.31], [0.77, 2.02, 35.9], [2.32, 3.5, 35.4], [0.77, 2.01, 33.53], [2.32, 3.51, 32.85], [0.77, 3.51, 31.77], [2.32, 4.99, 31.05], [0.77, 3.5, 29.31], [2.32, 2.0, 28.54], [2.32, 3.5, 27.53], [0.77, 4.96, 26.85], [2.32, 3.54, 23.27], [0.77, 4.43, 24.58], [0.77, 13.93, 35.9], [2.32, 0.53, 35.4], [0.77, 13.93, 33.53], [2.32, 0.53, 32.85], [0.77, 0.53, 31.77], [2.32, 2.02, 31.05], [0.77, 0.49, 29.22], [2.32, 13.93, 28.41], [2.32, 0.54, 27.41], [0.77, 2.05, 26.82], [2.32, 0.75, 24.85], [0.77, 2.51, 24.57], [0.77, 10.95, 35.9], [2.32, 12.44, 35.4], [0.77, 10.95, 33.53], [2.32, 12.44, 32.85], [0.77, 12.44, 31.77], [2.32, 13.93, 31.05], [0.77, 12.47, 29.22], [2.32, 10.96, 28.5], [2.32, 12.44, 27.39], [0.77, 13.94, 26.64], [2.32, 12.36, 24.76], [0.77, 14.01, 24.18]], "largest_force_eV_per_A": 0.022}, "notes_on_the_results": {"warnings": ["The interface has rearranged, moving an atom of W in WB by 1.6 Å. The work includes that, and another search could end elsewhere."]}, "run_times": ["structure search with the learned potential PET-MAD and D3 (114 atoms): 153 s on 16 vCPUs (AMD EPYC).", "r²SCAN+rVV10 relaxation of a slab in our DFT code, 4 runs (54 to 114 atoms): 40 to 1,181 s each on 16 vCPUs (AMD EPYC, Intel Xeon).", "r²SCAN+rVV10 single point of a slab in our DFT code, 3 runs (60 to 114 atoms): 18 to 271 s each on 16 vCPUs (AMD EPYC, Intel Xeon).", "r²SCAN+rVV10 relaxation of a slab in our DFT code (54 atoms): 156 s on 16 vCPUs (AMD EPYC).", "r²SCAN+rVV10 single point of a slab in our DFT code, 2 runs (54 atoms): 80 to 101 s each on 16 vCPUs (AMD EPYC)."]}